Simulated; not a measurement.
{"material": "amorphous SiO₂/largely crystalline HfO₂ with an oxide layer of 50% Nd and 50% U, at 3.6×10¹⁴ cations/cm²", "family": "thinner and thicker dipole layers between amorphous silica and largely crystalline hafnia", "design": {"dopant": "U", "codopant": "Nd", "share": 50, "cations": 4}, "added_cations_1e14_per_cm2": {"Nd": 1.81, "U": 1.81}, "method": "Learned potentials made this structure. NEP89 quenched the two films, and PET-MAD relaxed them, and then, with every mass set to 25 u, melted the middle of the stack at 5000 K, held it at 3200 K for 4.5 ps, cooled it to 1400 K in 9 ps and then to 100 K, and relaxed it. r²SCAN in our DFT code at 500 eV (PAW, Γ point, dipole correction) then relaxed it for up to 12 steps, towards 0.12 eV/Å. Atoms tagged 0 stayed where the potentials put them, and those tagged 2 moved as one body. The undoped stacks' and crystalline oxides' values were calculated beforehand in our DFT code, with the same PAW files. A threshold shift is the vacuum step of a blank, which is the same stack with a layer of HfO₂, less this stack's. The learned potential is poor for open 4f shells, so it melted La in place of Nd, and only the DFT relaxation tells the two apart. There Nd is trivalent, with its 4f electrons held in the core, so their levels are left out of the gap. The blank's layer has as many cations as this one. What HSE06 adds to the blank is taken from a blank with eight. No cell was tested for whether bonds still join the silica to the hafnia.", "check_against_measurements": "At this dose the method failed its check. With La, Al and Y, mean shifts from the blank were 0.165 V off, where predicting no shift gives 0.166, though the three came out in the measured order. From the stack with no layer, which wasn't the check's zero, they were 0.05 V off. The measured values were interpolated or scaled from other doses, and the other elements and quantities are unchecked at this one. No measured shift was compared for Nd. No measured shift was compared for U.", "limits": "There is no silicon channel, gate metal or fixed charge, and the layer was put at the interface by hand. The potentials have no explicit long-range electrostatics. PET-MAD's energies favour large dipoles more than r²SCAN's do, so it probably exaggerates differences between layers. The slab's free faces can set its gap. The melt's height is fixed by an assumed volume for each oxide, which the added thickness mostly repeats.", "note": "This is one small glass. Its step scatters from glass to glass by 0.6 to 1.2 V, depending on the layer, so only the mean of many is a prediction. A state's shares are as our DFT code divides it among the atoms, and another division would give other shares.", "caution": "Some of these results are doubtful; see the notes after them.", "zero_of_the_shifts": "The blank only adds HfO₂ to HfO₂, which should shift nothing, yet its vacuum step lies 0.21 ± 0.05 V from that of the stack with no layer, for an unknown cause. So the zero of these shifts is unsure by about that much, and those from the blank were mostly more negative than the measured ones.", "threshold_shift_of_all_cells_V": {"mean": -0.228, "standard_error": 0.063, "cells": 125, "mean_from_the_stack_with_no_layer": -0.016}, "r2SCAN": {"vacuum_step_hafnia_less_silica_eV": -1.361, "slab_gap_eV": 1.911, "highest_filled_state_shares": {"O": 0.95, "Si": 0.02, "Hf": 0.01, "Nd": 0.02, "U": 0.0}, "lowest_empty_state_shares": {"O": 0.08, "Si": 0.0, "Hf": 0.0, "Nd": 0.0, "U": 0.92}, "threshold_shift_V": -0.03, "largest_force_left_eV_per_angstrom": 0.078, "dopants": {"Nd": {"effective_coordination_number": 4.63, "oxygen_bond_angstrom": 2.342, "share_of_its_oxygens_on_Si": 0.62, "share_of_its_oxygens_on_Hf": 0.25}, "U": {"effective_coordination_number": 4.98, "oxygen_bond_angstrom": 2.046, "share_of_its_oxygens_on_Si": 0.4, "share_of_its_oxygens_on_Hf": 0.3}}, "Si_O_Si_bridges": 42, "oxygens_on_one_Si": 12, "O_O_bonds": 0}, "structure_from_the_learned_potentials": {"cell_angstrom": [10.5, 10.5, 29.0], "elements": "O O O O O O O O O O Si O O Si O Si O Si Si Si O O Si O Si Si O O O O O O O O O Si Si Si Si O O O O Si Si Si Si O O O O O O Si O Si Si Si O Si Si O O O Si O O O O O O O O O Hf O O Hf O O O O Hf Hf O Hf Hf O O O O O O O Hf Hf Hf O O O Hf O O O O Hf O O O O O Hf Hf O O O O Hf O O O Hf Hf O O Hf Hf O O O Hf O Hf O O Hf Hf O Hf O Hf O O O O Nd O U O O O O U O O O Nd", "tags": "1111110101100110011011001100011111101000000011001010110101000101010000002122121222221111211211111221122111122212122222112121221122222111112122111111111111111", "positions_angstrom": [[1.02, 6.457, 13.749], [3.333, 5.459, 13.219], [2.184, 8.669, 12.983], [0.093, 2.488, 11.649], [0.818, 7.158, 11.114], [7.737, 2.805, 12.647], [4.453, 9.65, 7.149], [9.286, 9.98, 11.084], [8.537, 1.467, 6.7], [8.809, 7.186, 10.944], [3.772, 4.656, 11.893], [7.376, 3.233, 5.387], [0.946, 4.693, 7.389], [4.737, 3.545, 16.467], [5.693, 0.001, 10.914], [6.876, 3.673, 9.311], [5.668, 2.308, 6.912], [5.848, 9.18, 11.93], [1.066, 3.506, 10.787], [7.638, 4.477, 6.428], [7.219, 4.49, 10.68], [6.986, 2.086, 9.753], [7.037, 1.801, 6.172], [3.736, 7.984, 9.208], [6.756, 4.042, 12.235], [10.416, 10.282, 9.914], [4.227, 7.091, 6.801], [0.634, 2.072, 6.981], [2.06, 8.692, 7.282], [9.966, 8.374, 12.986], [5.127, 3.754, 12.072], [4.005, 5.739, 10.692], [7.375, 8.933, 12.404], [0.134, 4.813, 10.868], [1.327, 0.198, 10.494], [10.15, 5.696, 7.413], [5.985, 5.67, 14.722], [1.544, 3.213, 7.718], [5.978, 0.838, 9.56], [6.539, 0.26, 5.796], [0.088, 8.867, 9.115], [5.784, 6.479, 8.778], [7.687, 3.846, 7.926], [4.573, 2.698, 8.038], [2.212, 5.57, 14.424], [4.763, 6.966, 9.966], [0.469, 8.68, 7.533], [9.09, 5.178, 6.288], [5.497, 7.85, 11.081], [5.279, 3.87, 8.953], [3.254, 1.856, 13.869], [10.352, 9.984, 6.757], [2.525, 3.651, 11.506], [8.836, 8.56, 11.849], [9.738, 0.863, 8.887], [0.935, 7.685, 12.693], [5.798, 6.813, 7.17], [10.08, 6.279, 10.414], [4.536, 1.378, 8.994], [9.944, 0.983, 7.287], [3.575, 8.362, 7.619], [6.854, 5.187, 13.389], [6.461, 5.6, 6.342], [8.463, 0.477, 14.108], [6.073, 9.755, 7.012], [4.8, 9.558, 13.079], [9.519, 5.755, 8.906], [6.605, 8.215, 6.86], [3.15, 3.108, 7.378], [6.627, 10.364, 8.428], [1.504, 2.949, 9.306], [10.481, 7.232, 7.016], [4.682, 1.292, 21.795], [1.634, 4.101, 14.684], [1.179, 8.013, 23.185], [1.177, 9.267, 21.602], [8.207, 10.334, 17.955], [6.428, 5.429, 22.084], [10.314, 2.211, 15.141], [1.182, 6.542, 21.797], [6.428, 4.054, 23.555], [8.175, 9.269, 21.602], [9.929, 5.43, 22.085], [4.681, 2.762, 23.186], [5.223, 7.039, 14.36], [1.259, 3.687, 19.4], [9.919, 1.127, 18.395], [10.011, 2.618, 19.803], [8.178, 6.544, 21.795], [8.294, 2.302, 18.017], [4.714, 10.494, 17.94], [1.182, 4.016, 21.605], [8.311, 5.082, 18.076], [6.449, 10.397, 19.928], [2.832, 6.396, 18.009], [1.208, 8.928, 19.502], [2.776, 0.962, 17.999], [2.931, 1.614, 23.612], [2.928, 4.055, 23.563], [2.91, 10.369, 19.865], [8.211, 3.717, 19.487], [9.924, 1.615, 23.612], [2.931, 6.865, 23.613], [6.373, 5.178, 19.842], [1.051, 10.284, 18.063], [6.605, 6.393, 18.015], [5.024, 4.355, 15.105], [6.428, 9.305, 23.56], [8.179, 1.297, 21.786], [4.679, 6.544, 21.793], [2.967, 7.833, 19.56], [9.926, 0.179, 22.086], [4.701, 3.824, 19.575], [6.428, 6.863, 23.612], [9.929, 6.865, 23.611], [4.685, 9.268, 21.6], [4.676, 4.017, 21.604], [2.928, 0.179, 22.085], [4.67, 4.717, 17.7], [3.112, 2.572, 19.359], [1.178, 1.292, 21.802], [4.686, 8.993, 19.385], [4.68, 8.013, 23.184], [9.873, 10.394, 19.993], [2.929, 9.306, 23.554], [8.179, 2.763, 23.181], [6.585, 1.123, 18.201], [6.329, 2.598, 19.604], [8.179, 4.021, 21.599], [6.434, 1.612, 23.609], [8.178, 8.014, 23.186], [9.927, 4.057, 23.556], [6.431, 0.177, 22.084], [2.988, 5.151, 19.832], [9.986, 5.128, 19.994], [9.953, 6.377, 18.402], [8.168, 8.976, 19.466], [8.298, 7.563, 17.92], [1.179, 2.765, 23.189], [1.126, 5.054, 17.964], [2.93, 5.427, 22.089], [9.924, 9.306, 23.557], [9.944, 7.848, 19.813], [4.647, 7.479, 17.708], [2.751, 6.355, 15.767], [3.8, 8.505, 14.979], [1.065, 2.249, 17.832], [9.468, 1.532, 13.074], [2.516, 0.3, 16.0], [5.81, 2.43, 16.879], [3.316, 2.762, 16.592], [6.405, 7.898, 19.537], [1.779, 2.044, 15.074], [6.786, 5.979, 16.08], [1.134, 7.541, 17.894], [0.862, 0.76, 13.38], [2.876, 0.308, 12.076]]}, "structure_after_r2SCAN": {"cell_angstrom": [10.5, 10.5, 29.0], "elements": "O O O O O O O O O O Si O O Si O Si O Si Si Si O O Si O Si Si O O O O O O O O O Si Si Si Si O O O O Si Si Si Si O O O O O O Si O Si Si Si O Si Si O O O Si O O O O O O O O O Hf O O Hf O O O O Hf Hf O Hf Hf O O O O O O O Hf Hf Hf O O O Hf O O O O Hf O O O O O Hf Hf O O O O Hf O O O Hf Hf O O Hf Hf O O O Hf O Hf O O Hf Hf O Hf O Hf O O O O Nd O U O O O O U O O O Nd", "tags": "1111110101100110011011001100011111101000000011001010110101000101010000002122121222221111211211111221122111122212122222112121221122222111112122111111111111111", "positions_angstrom": [[1.07, 6.257, 13.697], [3.478, 5.44, 13.102], [2.262, 8.459, 12.986], [0.221, 2.389, 11.665], [0.853, 7.046, 11.093], [7.763, 2.674, 12.532], [4.453, 9.65, 7.149], [9.389, 9.96, 11.129], [8.537, 1.467, 6.7], [8.839, 7.162, 10.945], [3.86, 4.617, 11.773], [7.376, 3.233, 5.387], [0.946, 4.693, 7.389], [5.054, 3.326, 16.095], [5.731, -0.017, 10.909], [6.876, 3.673, 9.311], [5.668, 2.308, 6.912], [5.915, 9.163, 11.908], [1.088, 3.478, 10.789], [7.638, 4.477, 6.428], [7.342, 4.487, 10.612], [6.979, 2.087, 9.749], [7.037, 1.801, 6.172], [3.736, 7.984, 9.208], [6.86, 3.955, 12.112], [10.46, 10.288, 9.896], [4.227, 7.091, 6.801], [0.634, 2.072, 6.981], [2.06, 8.692, 7.282], [10.037, 8.263, 12.987], [5.223, 3.732, 11.932], [4.028, 5.731, 10.607], [7.443, 8.927, 12.384], [0.059, 4.719, 10.882], [1.392, 0.186, 10.421], [10.15, 5.696, 7.413], [6.217, 5.582, 14.47], [1.544, 3.213, 7.718], [5.978, 0.838, 9.56], [6.539, 0.26, 5.796], [0.088, 8.867, 9.115], [5.784, 6.479, 8.778], [7.687, 3.846, 7.926], [4.573, 2.698, 8.038], [2.372, 5.468, 14.284], [4.78, 6.979, 9.95], [0.469, 8.68, 7.533], [9.09, 5.178, 6.288], [5.535, 7.841, 11.065], [5.279, 3.87, 8.953], [3.203, 1.876, 13.436], [10.352, 9.984, 6.757], [2.555, 3.708, 11.433], [8.906, 8.522, 11.857], [9.738, 0.863, 8.887], [0.979, 7.524, 12.681], [5.798, 6.813, 7.17], [10.069, 6.203, 10.422], [4.536, 1.378, 8.994], [9.944, 0.983, 7.287], [3.575, 8.362, 7.619], [7.091, 5.156, 13.157], [6.461, 5.6, 6.342], [8.528, 0.404, 14.098], [6.073, 9.755, 7.012], [4.859, 9.52, 13.056], [9.519, 5.755, 8.906], [6.605, 8.215, 6.86], [3.15, 3.108, 7.378], [6.627, 10.364, 8.428], [1.504, 2.949, 9.306], [10.481, 7.232, 7.016], [5.049, 0.924, 21.373], [1.925, 3.982, 14.662], [1.547, 7.645, 22.763], [1.544, 8.899, 21.18], [8.567, 10.013, 17.527], [6.795, 5.06, 21.663], [10.343, 2.358, 14.685], [1.549, 6.173, 21.375], [6.795, 3.686, 23.133], [8.543, 8.901, 21.18], [10.296, 5.062, 21.663], [5.048, 2.393, 22.765], [5.478, 6.959, 14.185], [1.607, 3.369, 18.983], [10.26, 0.777, 17.959], [10.398, 2.252, 19.347], [8.546, 6.176, 21.373], [8.644, 1.982, 17.594], [5.064, 10.178, 17.473], [1.549, 3.648, 21.183], [8.653, 4.767, 17.695], [6.802, 10.066, 19.476], [3.196, 6.1, 17.706], [1.548, 8.605, 19.105], [3.171, 0.641, 17.582], [3.298, 1.246, 23.19], [3.296, 3.687, 23.141], [3.303, 10.034, 19.44], [8.572, 3.374, 19.067], [10.292, 1.247, 23.19], [3.298, 6.497, 23.191], [6.725, 4.803, 19.448], [1.436, 9.989, 17.671], [6.962, 6.086, 17.695], [5.293, 4.209, 14.782], [6.796, 8.937, 23.138], [8.547, 0.929, 21.364], [5.046, 6.176, 21.371], [3.313, 7.505, 19.233], [10.294, -0.189, 21.664], [5.063, 3.459, 19.168], [6.795, 6.494, 23.19], [10.296, 6.497, 23.189], [5.052, 8.9, 21.178], [5.043, 3.648, 21.182], [3.296, -0.189, 21.663], [4.969, 4.47, 17.353], [3.427, 2.244, 18.916], [1.545, 0.924, 21.38], [5.039, 8.674, 18.977], [5.048, 7.645, 22.763], [10.231, 10.037, 19.56], [3.297, 8.938, 23.132], [8.546, 2.395, 22.759], [6.936, 0.813, 17.758], [6.681, 2.234, 19.201], [8.546, 3.653, 21.177], [6.801, 1.244, 23.188], [8.545, 7.645, 22.764], [10.295, 3.688, 23.134], [6.799, -0.192, 21.662], [3.342, 4.79, 19.463], [10.351, 4.756, 19.566], [10.305, 6.064, 18.006], [8.525, 8.651, 19.052], [8.654, 7.25, 17.543], [1.546, 2.397, 22.767], [1.501, 4.747, 17.583], [3.297, 5.059, 21.668], [10.291, 8.938, 23.135], [10.288, 7.496, 19.435], [4.969, 7.249, 17.358], [3.001, 6.261, 15.561], [4.0, 8.376, 14.882], [1.373, 1.936, 17.252], [9.51, 1.443, 13.02], [2.869, 0.097, 15.594], [6.136, 2.223, 16.536], [3.661, 2.497, 16.21], [6.76, 7.565, 19.181], [1.927, 1.925, 14.876], [7.101, 5.753, 15.786], [1.476, 7.243, 17.55], [0.954, 0.542, 13.465], [2.846, 0.046, 12.08]]}, "notes_on_the_results": {"known_limit": "Where our DFT code holds a lanthanide's 4f shell in the core, it uses pslibrary's PAW files with an added f projector. That projector was set by agreement with VASP, so a repeat in VASP isn't wholly independent. "}, "run_times": ["melt and quench of 2 cells with the learned potential PET-MAD, 64 runs (157 atoms): 1,991 to 5,179 s each on 4 vCPUs (AMD EPYC, Intel Xeon).", "r²SCAN relaxation in our DFT code, 126 runs (157 atoms): 367 to 2,082 s each on 16 vCPUs (AMD EPYC, Intel Xeon).", "HSE06 single point in our DFT code, 4 runs (157 atoms): 545 to 947 s each on 16 vCPUs (AMD EPYC)."]}